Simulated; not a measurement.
{"formula": "Sc4IrZn2Al", "space_group": "R-3m", "property": "Bader charges", "method": {"name": "r²SCAN, with Bader's analysis of the density", "program": "our DFT code", "known_error": "In our tests on over 100 crystals, our DFT code's and VASP's mean charges of an element differed by 0.01 e in the median, and by about 0.3 e at most, in perchlorates, where our DFT code's match a calculation with all the electrons."}, "notes": ["Sites are numbered by element in the order of the structure's list, and are given only where an element's atoms differ by 0.05 e or more.", "A Bader charge is not an oxidation state: in a salt it's usually smaller, and in an alloy it also counts how the atoms share the space.", "Our own script averages the atoms' charges, and gives any maximum of the density on a bond between two like atoms of a non-metal or metalloid to those atoms.", "Electrons between the atoms, as in an electride, count as an atom's unless the density has a maximum there.", "The values leave out spin–orbit coupling."], "values": {"mean_charges_e": {"Sc": 1.48, "Ir": -2.61, "Zn": -1.04, "Al": -1.22}, "charges_of_unlike_sites_e": {"Sc1": 1.43, "Sc2": 1.52}, "mean_basin_volumes_Å3": {"Sc": 11.5, "Ir": 31.0, "Zn": 21.4, "Al": 25.3}}, "structure": {"cell": {"a": 4.686, "c": 22.864}, "sites": [["Sc", "6c", 0, 0, 0.1191], ["Sc", "6c", 0, 0, 0.3704], ["Ir", "3a", 0, 0, 0], ["Zn", "6c", 0, 0, 0.2446], ["Al", "3b", 0, 0, 0.5]], "relaxed_in": "r²SCAN", "starting_structure": "a calculated one from the Alexandria database"}, "ground_state": {"method": "r²SCAN", "program": "our DFT code", "energy_above_hull_meV_per_atom": 6, "magnetic_order": "none"}, "run_times": {"this_property": ["Our DFT code, r²SCAN single point with Bader charges (8 atoms, 784 k-points): 18 s on 4 vCPUs (AMD EPYC)."]}}